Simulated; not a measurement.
{"formula": "K2NaMgF6", "space_group": "Fm-3m", "property": "magnetic ground state among collinear orders", "method": {"name": "r²SCAN", "program": "dft", "known_error": "On oxides and halides that come out as metals without a U in our tests, it told rightly whether a magnet has a net moment or is an antiferromagnet in 25 of 44, and gave moments to 32 of 38 that have no magnetic order. Its competing phases and elements may have used any of our builds. Put on one zero, their energies agreed within 0.13 meV per atom in nine of ten, but about one magnetic run in fifty ended in another state."}, "notes": ["The moments are spins alone, and a site's is that within a sphere whose radius is about 0.4 of its atom's shortest bond.", "r²SCAN can give a metal moments that are too large, or that the real one lacks, and can choose the wrong order."], "caution": "Some of these results are doubtful; see the notes after them.", "values": {"magnetic_order": "ferromagnetic", "kind_of_order_is_decided_in_this_method": false, "net_moment_μB_per_formula_unit": 1.0, "magnetisation_T": 0.082, "site_moments_μB": {"F": 0.16}, "spin_polarisation_at_fermi_level_percent": -100, "whole_band_gap_of_the_insulating_spin_eV": 8.42, "list_of_orders": [{"order": "parallel spins", "energy_meV_per_magnetic_atom": 0}, {"order": "spins opposed in half of the F–F pairs at 3.11 Å", "energy_meV_per_magnetic_atom": 4.7}, {"order": "no moments", "energy_meV_per_magnetic_atom": 14.9}]}, "structure": {"cell": {"a": 8.298}, "sites": [["K", "8c", 0.25, 0.25, 0.25], ["Na", "4a", 0, 0, 0], ["Mg", "4b", 0.5, 0.5, 0.5], ["F", "24e", 0.2647, 0, 0]], "relaxed_in": "r²SCAN", "starting_structure": "a calculated one from the Alexandria database"}, "ground_state": {"method": "r²SCAN", "program": "dft", "energy_above_hull_meV_per_atom": 64}, "notes_on_the_results": {"notes": ["By their coarse meshes of k-points, the list's energies can be several meV off.", "The polarisation is averaged over about 0.1 eV, and is negative since it favours the minority spin.", "The magnetic order is undecided, since the lowest states are too close to rank with confidence. One of them has opposed spins and no net moment, and the values are for another.", "This is the lowest state found from 13 collinear starts. The list's distances and energies, per F, are from rougher runs with fewer k-points, on the structure relaxed from parallel spins. With the two compared states relaxed and with the full k-points, the best other state lies 3.8 meV per F higher.", "It is a half-metal, with its gap in the majority spin. The crystal's carriers and moments are those of holes in its anions' p bands. A functional without exact exchange spreads such holes too far, and so can a hybrid on the same symmetric structure. A real crystal would probably trap them, on single anions or in bonds between two, and not be a magnetic metal."]}}